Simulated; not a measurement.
{"formula": "Rh7Ir", "space_group": "Fm-3m", "property": "relaxed structure and formation energy", "method": {"name": "r²SCAN", "program": "dft", "known_error": "On alloys and other crystals with few anions or none in our tests, it missed measured formation enthalpies by 0.05 eV per atom and volumes by 1.5% on average. Its competing phases and elements may have used any of our builds. Put on one zero, their energies agreed within 0.13 meV per atom in nine of ten, but about one magnetic run in fifty ended in another state."}, "notes": ["A learned potential took the relaxation's first steps, and DFT finished it. No distortion of lower symmetry was looked for, except any that an order of spins or orbitals brings, so the crystal may be unstable against one.", "The values with spin–orbit coupling rest on a further run, with no atom moved. All the others leave it out.", "The hull is built from a list of measured and predicted phases of these elements, in the same method. Most of those were relaxed by a learned potential and then loosely by DFT, which in a few left the potential's cell as it was.", "In our tests the cohesive energies of 22 transition metals missed by 0.4 eV per atom on average, and a compound carries its elements' errors in proportion.", "The states at the Fermi level are averaged over about 0.1 eV.", "A label such as Rh1 counts that element's sites, in the structure's order.", "The formation energy is relative to fcc Rh and fcc Ir.", "Our list of phases has no other structure of this formula, so none was compared."], "structure": {"cell": {"a": 7.61}, "sites": [["Rh", "4a", 0, 0, 0], ["Rh", "24d", 0, 0.25, 0.25], ["Ir", "4b", 0.5, 0.5, 0.5]], "relaxed_in": "r²SCAN", "before_relaxation": {"source": "a calculated one from the Alexandria database", "space_group": "Fm-3m", "cell": {"a": 7.69}, "sites": [["Rh", "4a", 0, 0, 0], ["Rh", "24d", 0, 0.25, 0.25], ["Ir", "4b", 0.5, 0.5, 0.5]]}}, "values": {"formation_energy_eV_per_atom": -0.008, "energy_above_hull_meV_per_atom": 3, "cohesive_energy_eV_per_atom": 5.66, "band_gap_eV": 0.0, "states_at_fermi_level_per_eV_per_atom": 1.22, "unenhanced_sommerfeld_coefficient_mJ_per_K2_per_mol_of_atoms": 2.88, "density_g_per_cm3": 13.75, "volume_Å3_per_atom": 13.77, "magnetic_order": "none", "formation_energy_with_spin_orbit_eV_per_atom": -0.014, "band_gap_with_spin_orbit_eV": 0.0, "states_at_fermi_level_with_spin_orbit_per_eV_per_atom": 1.2, "dimensions_of_bonding": 3, "is_polar": false, "nearest_neighbours_Å": {"Rh–Ir": 2.69, "Rh–Rh": 2.69}, "neighbours": {"Rh1": "12 Rh at 2.69 Å [cuboctahedron]", "Rh2": "10 Rh at 2.69 Å and 2 Ir at 2.69 Å [cuboctahedron]", "Ir": "12 Rh at 2.69 Å [cuboctahedron]"}, "lowest_mixture_of_other_formulas": [{"formula": "Rh4Ir", "space_group": "I4/m", "share_of_atoms": 0.625, "formation_energy_eV_per_atom": -0.018, "structure_is_from": "Alexandria"}, {"formula": "Rh", "share_of_atoms": 0.375}], "energy_above_that_mixture_meV_per_atom": 3}, "notes_on_the_results": {"notes": ["The relaxed crystal is itself among the listed phases, one from Alexandria.", "No lower state came from starting with parallel or opposed spins."]}, "run_times": {"relaxation_and_ground_state": ["The learned potential PET-MAD, first guess at the structure, which DFT may not use (8 atoms): 10 s on 4 vCPUs (AMD EPYC).", "r²SCAN single point, 11 runs (8 atoms): from 4 s (7×7×7 k-mesh, light settings) to 9 s (7×7×7 k-mesh, spin-polarised, light settings) on 4 vCPUs, summing to 67 s.", "r²SCAN relaxation (8 atoms, 7×7×7 k-mesh, 4 steps): 4 s on 4 vCPUs (Intel Xeon 6975P-C).", "r²SCAN single point with band energies (8 atoms, 432 k-points, bands at 72 k-points): 12 s on 4 vCPUs (Intel Xeon Platinum 8259CL).", "r²SCAN single point with density of states (8 atoms, 6×6×6 k-mesh, 12×12×12 k-mesh for the density of states): 6 s on 4 vCPUs (AMD EPYC).", "r²SCAN+SOC single point with density of states (8 atoms, 6×6×6 k-mesh, 12×12×12 k-mesh for the density of states): 21 s on 4 vCPUs (AMD EPYC).", "Together these used 8.0 vCPU-minutes."]}}